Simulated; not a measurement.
{"formula": "Sc4GaC2S", "space_group": "P-6m2", "property": "plasma frequency and Fermi velocity", "method": {"name": "r²SCAN", "program": "The DFT code and BoltzTraP2 26.3.1", "known_error": "In our tests on 28 metals, its plasma frequencies missed the measured ones by 13% in the median and were mostly too high, most of all in the magnets Fe and FeSn, at 1.7 and 2.6 times the measured."}, "notes": ["BoltzTraP2 interpolated the bands from 5863 irreducible k-points. The sums over the Fermi surface are at 300 K, without spin–orbit coupling. The plasma frequency is Drude's, unscreened. All electrons are taken to have one mean free path λ, which isn't calculated. Correlations that make electrons heavier are left out."], "caution": "Some of these results are doubtful; see the notes after them.", "values": {"plasma_frequency_eV": 3.01, "rms_fermi_velocity_1e5_m_per_s": 3.84, "resistivity_times_mean_free_path_1e-16_ohm_m2": 37.0, "lowest_plasma_frequency_eV": 0.16, "highest_plasma_frequency_eV": 3.69, "resistivity_times_mean_free_path_along_best_axis_1e-16_ohm_m2": 24.8, "resistivity_times_mean_free_path_along_worst_axis_1e-16_ohm_m2": null}, "structure": {"cell": {"a": 3.379, "c": 13.296}, "sites": [["Sc", "2g", 0, 0, 0.3666], ["Sc", "2h", "1/3", "2/3", 0.182], ["Ga", "1a", 0, 0, 0], ["C", "2i", "2/3", "1/3", 0.2732], ["S", "1d", "1/3", "2/3", 0.5]], "relaxed_in": "r²SCAN", "starting_structure": "a calculated one from the Open Quantum Materials Database"}, "ground_state": {"method": "r²SCAN", "program": "dft", "energy_above_hull_meV_per_atom": 52, "magnetic_order": "none", "kind_of_order_is_decided_in_this_method": false}, "notes_on_the_results": {"notes": ["The plasma frequency is 3.69 eV in the ab plane and 0.16 along c, with a root mean square of 3.01. On their own k-mesh, these sums have 0.39 states per eV and atom at the Fermi level.", "The resistivity times λ is 24.8 × 10⁻¹⁶ Ω m² in the ab plane and 2600 along c, with a harmonic mean of 37.0. A product of over 999 isn't given as a value, since it is only rough, and the k-mesh's noise can make it far too low.", "A plasma frequency under 0.2 eV may be mostly the k-mesh's noise.", "The remaining notes are on the crystal's structure and ground state.", "The magnetic order is undecided, since the lowest states are too close to rank with confidence."]}, "run_times": {"this_property": ["r²SCAN single point with band energies, 2 runs (8 atoms, 432 k-points): 16 s (bands at 72 k-points) and 20 s (bands at 120 k-points) on 4 vCPUs (AMD EPYC).", "r²SCAN single point with band energies, 11 runs (8 atoms, 432 k-points): from 10 s (bands at 300 k-points) to 45 s (bands at 2,168 k-points) on 16 vCPUs (AMD EPYC), summing to 3.9 min.", "BoltzTraP2, band interpolation and Boltzmann transport, 5 runs (8 atoms, 5 bands): from 4 s (72 irreducible k-points) to 46 s (2,168 irreducible k-points) on 4 vCPUs (AMD EPYC), summing to 72 s.", "BoltzTraP2, band interpolation and Boltzmann transport (8 atoms, 5 bands, 5,863 irreducible k-points): 3.8 min on 32 vCPUs (AMD EPYC).", "Together these used 3.2 vCPU-hours."]}}